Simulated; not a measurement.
{"formula": "Li2CoW2O8", "space_group": "P-1", "property": "infrared spectrum", "method": {"name": "r²SCAN+U (U = 2.3 eV on Co and 3 eV on W), from the harmonic vibrations at Γ and the Born charges, with those charges from Berry phases, and with the electronic permittivity in HSE06", "program": "dft", "known_error": "In our tests of r²SCAN on 200 measured infrared and Raman lines of 41 crystals, half of the frequencies were within 1.6% and nine in ten within 7%, soft ones worst, but no intensity was compared with a measurement; none of those tests was on a magnet."}, "notes": ["In our tests HSE06's electronic permittivity was 5% below the measured one in MnO, and 7 to 25% below PBEsol+U's in four oxides.", "By symmetry, the optical modes are 18Ag, seen in Raman spectra alone; and 18Au, seen in infrared spectra alone.", "Only a few kinds of bond are examined in naming a mode's motion, so it may also stretch others.", "The lines are at their harmonic, transverse frequencies. Stability away from Γ wasn't calculated. Intensities are areas, averaged over directions and for a mole of the formula as it's written. A relative one has the largest as 100, and is null where symmetry forbids the line. Only the main shares of the kinetic energy are given.", "The values leave out spin–orbit coupling.", "The remaining notes are on the crystal's structure and ground state.", "In our tests on oxides, the gap in r²SCAN with a U missed measured ones by 0.5 eV on average, and was about as often too wide as too narrow.", "r²SCAN+U can choose the wrong magnetic order, or give one to a crystal that really has none."], "caution": "Some of these results are doubtful; see the notes after them.", "structure": {"cell": {"a": 4.924, "b": 5.623, "c": 5.865, "alpha": 108.88, "beta": 91.54, "gamma": 115.61}, "sites": [["Li", "2i", 0.4692, 0.9301, 0.2549], ["Co", "1a", 0, 0, 0], ["W", "2i", 0.2366, 0.4657, 0.6658], ["O", "2i", 0.0137, 0.7522, 0.1922], ["O", "2i", 0.0507, 0.7215, 0.6663], ["O", "2i", 0.4571, 0.2769, 0.5432], ["O", "2i", 0.4697, 0.2414, 0.0781]], "relaxed_in": "r²SCAN+U (U = 2.3 eV on Co and 3 eV on W)", "starting_structure": "a measured one from the Crystallography Open Database"}, "values": {"infrared_active_lines": 18, "strongest_line_cm-1": 548, "its_intensity_km_per_mol": 1839, "total_intensity_km_per_mol": 11281, "highest_polar_longitudinal_frequency_cm-1": 964, "lines": [{"frequency_cm-1": 111, "symmetry": "Ag", "relative_intensity": null, "raman_active": true, "kinetic_energy": "W 88%", "motion": "turns W₂O₈ groups"}, {"frequency_cm-1": 140, "symmetry": "Ag", "relative_intensity": null, "raman_active": true, "kinetic_energy": "W 81%, O 17%", "motion": "turns W₂O₈ groups"}, {"frequency_cm-1": 155, "symmetry": "Au", "relative_intensity": 13, "raman_active": false, "kinetic_energy": "Co 85%"}, {"frequency_cm-1": 173, "symmetry": "Au", "relative_intensity": 6, "raman_active": false, "kinetic_energy": "Co 43%, O 36%"}, {"frequency_cm-1": 189, "symmetry": "Ag", "relative_intensity": null, "raman_active": true, "kinetic_energy": "O 80%, W 16%"}, {"frequency_cm-1": 207, "symmetry": "Au", "relative_intensity": 12, "raman_active": false, "kinetic_energy": "Co 69%, O 22%"}, {"frequency_cm-1": 222, "symmetry": "Ag", "relative_intensity": null, "raman_active": true, "kinetic_energy": "W 70%, O 24%", "motion": "bends W₂O₈ groups"}, {"frequency_cm-1": 239, "symmetry": "Au", "relative_intensity": 19, "raman_active": false, "kinetic_energy": "O 81%", "motion": "bends W₂O₈ groups"}, {"frequency_cm-1": 264, "symmetry": "Ag", "relative_intensity": null, "raman_active": true, "kinetic_energy": "O 86%", "motion": "turns W₂O₈ groups"}, {"frequency_cm-1": 269, "symmetry": "Au", "relative_intensity": 39, "raman_active": false, "kinetic_energy": "O 62%, Li 27%", "motion": "bends W₂O₈ groups"}, {"frequency_cm-1": 273, "symmetry": "Au", "relative_intensity": 33, "raman_active": false, "kinetic_energy": "O 49%, Co 26%, Li 21%"}, {"frequency_cm-1": 279, "symmetry": "Ag", "relative_intensity": null, "raman_active": true, "kinetic_energy": "O 86%", "motion": "bends W₂O₈ groups"}, {"frequency_cm-1": 289, "symmetry": "Au", "relative_intensity": 6, "raman_active": false, "kinetic_energy": "O 76%, Co 16%", "motion": "bends W₂O₈ groups"}, {"frequency_cm-1": 311, "symmetry": "Ag", "relative_intensity": null, "raman_active": true, "kinetic_energy": "O 60%, Li 36%", "motion": "bends W₂O₈ groups"}, {"frequency_cm-1": 316, "symmetry": "Au", "relative_intensity": 16, "raman_active": false, "kinetic_energy": "O 45%, Li 38%"}, {"frequency_cm-1": 330, "symmetry": "Ag", "relative_intensity": null, "raman_active": true, "kinetic_energy": "Li 72%, O 23%"}, {"frequency_cm-1": 351, "symmetry": "Au", "relative_intensity": 16, "raman_active": false, "kinetic_energy": "Li 47%, O 42%"}, {"frequency_cm-1": 365, "symmetry": "Ag", "relative_intensity": null, "raman_active": true, "kinetic_energy": "O 53%, Li 46%"}, {"frequency_cm-1": 368, "symmetry": "Au", "relative_intensity": 55, "raman_active": false, "kinetic_energy": "Li 55%, O 41%"}, {"frequency_cm-1": 384, "symmetry": "Au", "relative_intensity": 17, "raman_active": false, "kinetic_energy": "Li 56%, O 35%"}, {"frequency_cm-1": 389, "symmetry": "Ag", "relative_intensity": null, "raman_active": true, "kinetic_energy": "O 77%, Li 20%", "motion": "bends W₂O₈ groups"}, {"frequency_cm-1": 411, "symmetry": "Au", "relative_intensity": 30, "raman_active": false, "kinetic_energy": "O 91%", "motion": "bends W₂O₈ groups"}, {"frequency_cm-1": 420, "symmetry": "Ag", "relative_intensity": null, "raman_active": true, "kinetic_energy": "O 76%, Li 23%", "motion": "bends W₂O₈ groups"}, {"frequency_cm-1": 435, "symmetry": "Ag", "relative_intensity": null, "raman_active": true, "kinetic_energy": "Li 65%, O 34%"}, {"frequency_cm-1": 455, "symmetry": "Au", "relative_intensity": 18, "raman_active": false, "kinetic_energy": "O 84%", "motion": "bends W₂O₈ groups"}, {"frequency_cm-1": 468, "symmetry": "Au", "relative_intensity": 22, "raman_active": false, "kinetic_energy": "O 88%", "motion": "stretches W–O"}, {"frequency_cm-1": 472, "symmetry": "Ag", "relative_intensity": null, "raman_active": true, "kinetic_energy": "O 98%", "motion": "bends W₂O₈ groups"}, {"frequency_cm-1": 548, "symmetry": "Au", "relative_intensity": 100, "raman_active": false, "kinetic_energy": "O 93%", "motion": "stretches W–O"}, {"frequency_cm-1": 553, "symmetry": "Ag", "relative_intensity": null, "raman_active": true, "kinetic_energy": "O 100%", "motion": "stretches W–O antisymmetrically"}, {"frequency_cm-1": 611, "symmetry": "Ag", "relative_intensity": null, "raman_active": true, "kinetic_energy": "O 97%", "motion": "stretches W–O symmetrically"}, {"frequency_cm-1": 724, "symmetry": "Au", "relative_intensity": 76, "raman_active": false, "kinetic_energy": "O 91%", "motion": "stretches W–O antisymmetrically"}, {"frequency_cm-1": 752, "symmetry": "Ag", "relative_intensity": null, "raman_active": true, "kinetic_energy": "O 93%", "motion": "stretches W–O antisymmetrically"}, {"frequency_cm-1": 774, "symmetry": "Ag", "relative_intensity": null, "raman_active": true, "kinetic_energy": "O 91%", "motion": "stretches W–O antisymmetrically"}, {"frequency_cm-1": 796, "symmetry": "Au", "relative_intensity": 99, "raman_active": false, "kinetic_energy": "O 93%", "motion": "stretches W–O antisymmetrically"}, {"frequency_cm-1": 899, "symmetry": "Au", "relative_intensity": 36, "raman_active": false, "kinetic_energy": "O 98%", "motion": "stretches W–O"}, {"frequency_cm-1": 909, "symmetry": "Ag", "relative_intensity": null, "raman_active": true, "kinetic_energy": "O 96%", "motion": "stretches W–O"}]}, "ground_state": {"method": "r²SCAN+U", "program": "dft", "energy_above_hull_meV_per_atom": 0, "magnetic_order": "antiferromagnetic"}, "notes_on_the_results": {"notes": ["The second strongest line, at 796 cm⁻¹, is 99% as strong as the strongest, so a small error could make them change places.", "The Born charges, as means over directions and each element's atoms, are 1.29 for Li, 2.68 for Co, 5.72 for W and −2.09 for O. A line's dipole needn't follow from the mean Born charges, since their principal values run from 2.06 to 3.23 for Co, from 4.73 to 6.80 for W and from −3.83 to −0.92 for O."]}, "run_times": {"this_property": ["r²SCAN+U finite-difference Γ-point phonons with their ground state (26 atoms, 36 k-points, spin-polarised): 7.0 min on 16 vCPUs (AMD EPYC).", "r²SCAN+U single point with Berry-phase polarisation, 40 runs (26 atoms, 48 k-points, spin-polarised): 12 to 39 s each on 16 vCPUs, summing to 18 min.", "HSE06 single point (26 atoms, 12 k-points, spin-polarised): 3.7 min on 16 vCPUs (AMD EPYC).", "HSE06 DFPT permittivity and Born charges with their ground state (26 atoms, 12 k-points, further k-points of its own for the field's response, spin-polarised): 4.6 min on 16 vCPUs (AMD EPYC).", "Together these used 8.8 vCPU-hours."]}}